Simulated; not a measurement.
{"formula": "K3Nb(O2)4", "space_group": "I-42m", "property": "Pockels effect", "method": {"name": "r²SCAN perturbation theory for χ⁽²⁾, the Raman tensors, the Born charges and the vibrations at Γ, in a clamped cell at 0 K and at low optical frequency", "program": "The DFT code, with our own scripts for combining those by Veithen, Gonze and Ghosez's formula", "known_error": "In our tests on ten bulk crystals with gaps over 1.5 eV in r²SCAN, a main entry was typically 16% from the measured one and 0.6 to 1.3 times it, but three or four times off against films of AlN and GaN, and other entries were rougher."}, "notes": ["r is in Voigt's notation, with x, y and z along a, b and c. Symmetry gives the entries that aren't listed, and all change sign in the inverted crystal.", "Each largest value is over all polarisations of the light and directions of the field. The field's sense, which isn't given, is the one that makes r positive, and its parts' signs follow that.", "A field E changes the refractive index n by −n³rE/2.", "A direction in square brackets is a lattice vector's.", "The remaining notes are on the crystal's structure and ground state.", "In a wide-gap oxide of Ti, V, Nb, Ta, Mo or W, the gap in r²SCAN is typically 0 to 15% below the measured edge of absorption, by our tests."], "values": {"largest_r_pm_per_V": 3.13, "largest_n3r_pm_per_V": 13.6, "largest_n3r_over_the_permittivity_along_the_field_pm_per_V": 0.78, "of_the_largest_r": {"light_polarised": "along [110]", "field": "along c", "electrons_part_pm_per_V": 0.34, "ions_part_pm_per_V": 2.79, "clamped_permittivity_along_the_field": 18.3, "vibrations_that_give_most": [{"frequency_cm-1": 44, "part_pm_per_V": 2.6, "kinetic_energy": "78% on K and 15% on O"}]}, "of_the_largest_n3r_over_the_permittivity": {"light_polarised": "at θ = 87° from z and φ = 45° from x", "field": "at θ = 43° from z and φ = 45° from x", "refractive_index": 1.631, "r_pm_per_V": 2.29, "electrons_part_pm_per_V": 0.27, "ions_part_pm_per_V": 2.02, "clamped_permittivity_along_the_field": 12.7, "vibrations_that_give_most": [{"frequency_cm-1": 44, "part_pm_per_V": 1.89, "kinetic_energy": "78% on K and 15% on O"}]}, "r_pm_per_V": {"r63": 3.13, "r41": 0.16}, "electrons_parts_pm_per_V": {"r63": 0.34, "r41": 0.34}, "ions_parts_pm_per_V": {"r63": 2.79, "r41": -0.18}, "refractive_indices_for_light_polarised": {"across c": 1.631, "along c": 1.636}}, "structure": {"cell": {"a": 6.814, "c": 7.749}, "sites": [["K", "2a", 0, 0, 0], ["K", "4d", 0, 0.5, 0.25], ["Nb", "2b", 0, 0, 0.5], ["O", "8i", 0.1402, 0.1402, 0.309], ["O", "8i", 0.2127, 0.2127, 0.478]], "relaxed_in": "r²SCAN", "starting_structure": "a calculated one from the Materials Project"}, "ground_state": {"method": "r²SCAN", "program": "dft", "energy_above_hull_meV_per_atom": 95, "magnetic_order": "none"}, "notes_on_the_results": {"notes": ["The electrons' response keeps r²SCAN's own gap, which is about 3.4 eV on its k-mesh, though a mesh can miss the band edges. The cell is clamped, as above its acoustic resonances, so the part that a piezoelectric strain adds is left out.", "An assumed error of 0.06 eV/Å² in the force constants could change the largest r by about 0.66 pm/V.", "The product n³r is largest for about the same light and field as r.", "An assumed error of 0.06 eV/Å² in the force constants could change the r in the largest n³r over the permittivity by about 0.49 pm/V."]}, "run_times": {"this_property": ["r²SCAN DFPT Raman tensors and χ⁽²⁾ with their ground state (12 atoms, 3×3×3 k-mesh, further k-points of its own for the field's response): 31 s on 16 vCPUs (Intel Xeon).", "r²SCAN DFPT Γ-point phonons, permittivity and Born charges with their ground state (12 atoms, 75 k-points, further k-points of its own for the field's response): 23 s on 16 vCPUs (AMD EPYC).", "Together these used 14 vCPU-minutes."]}}